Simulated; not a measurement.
{"formula": "Sb(SO4)(OH)·H2O", "space_group": "P2_1/c", "property": "relaxed structure and formation energy", "method": {"name": "r²SCAN+rVV10", "program": "dft", "known_error": "On molecular and organic crystals with hydrogen in our tests, none with a Hubbard U, it put 14 formation energies 0.1 eV per atom below their measured enthalpies, and made volumes 5% too small, on average. Its competing phases and elements may have used any of our builds. Put on one zero, their energies agreed within 0.13 meV per atom in nine of ten, but about one magnetic run in fifty ended in another state."}, "notes": ["A learned potential took the relaxation's first steps, and DFT finished it. No distortion of lower symmetry was looked for, except any that an order of spins or orbitals brings, so the crystal may be unstable against one.", "The values with spin–orbit coupling rest on a further run, with no atom moved. All the others leave it out.", "The hull is built from a list of measured and predicted phases of these elements, in the same method. Most of those were relaxed by a learned potential and then loosely by DFT, which in a few left the potential's cell as it was.", "The formation energy leaves out zero-point energy, which matters with so much hydrogen.", "The cohesive energy is relative to free atoms, and not to free molecules.", "A label such as H1 counts that element's sites, in the structure's order.", "Our list of phases has no other structure of this formula, so none was compared.", "In a crystal of molecules, the gap in r²SCAN+rVV10 was typically 35 to 45% narrower than by G₀W₀ in our tests."], "structure": {"cell": {"a": 6.023, "b": 13.076, "c": 6.737, "beta": 118.91}, "sites": [["Sb", "4e", 0.0571, 0.1146, 0.4001], ["H", "4e", 0.2188, 0.5763, 0.8681], ["H", "4e", 0.2493, 0.1364, 0.0685], ["H", "4e", 0.3066, 0.025, 0.172], ["S", "4e", 0.406, 0.6605, 0.5766], ["O", "4e", 0.1115, 0.5405, 0.9188], ["O", "4e", 0.1985, 0.085, 0.1453], ["O", "4e", 0.2219, 0.7427, 0.5207], ["O", "4e", 0.2991, 0.5853, 0.376], ["O", "4e", 0.3465, 0.1949, 0.8885], ["O", "4e", 0.4405, 0.5997, 0.7763]], "relaxed_in": "r²SCAN+rVV10", "before_relaxation": {"source": "a calculated one from the Materials Project", "space_group": "P2_1/c", "cell": {"a": 6.109, "b": 13.524, "c": 6.822, "beta": 117.9}, "sites": [["Sb", "4e", 0.0517, 0.1136, 0.402], ["H", "4e", 0.2277, 0.572, 0.872], ["H", "4e", 0.2595, 0.1354, 0.0776], ["H", "4e", 0.3206, 0.0279, 0.1883], ["S", "4e", 0.4005, 0.6591, 0.5757], ["O", "4e", 0.1238, 0.538, 0.9286], ["O", "4e", 0.2187, 0.0877, 0.1666], ["O", "4e", 0.2223, 0.7396, 0.5258], ["O", "4e", 0.2929, 0.5858, 0.376], ["O", "4e", 0.356, 0.191, 0.8969], ["O", "4e", 0.4352, 0.5996, 0.7742]]}}, "values": {"formation_energy_eV_per_atom": -1.318, "energy_above_hull_meV_per_atom": 0, "cohesive_energy_eV_per_atom": 4.04, "band_gap_eV": 5.08, "gap_is_direct": true, "least_direct_gap_eV": 5.08, "density_g_per_cm3": 3.62, "volume_Å3_per_atom": 10.56, "magnetic_order": "none", "formation_energy_with_spin_orbit_eV_per_atom": -1.314, "band_gap_with_spin_orbit_eV": 5.0, "least_direct_gap_with_spin_orbit_eV": 5.0, "dimensions_of_bonding": 0, "is_polar": false, "nearest_neighbours_Å": {"H–O": 0.98, "S–O": 1.46, "Sb–O": 2.05}, "neighbours": {"Sb": "6 O (4 at 2.05 to 2.29 and 2 at 2.73 to 2.75 Å) [3 more O at 3.01 to 3.07 Å]", "H1": "1 O at 0.98 Å, facing 1 O at 1.75 Å (O–H···O 162°)", "H2 and H3": "1 O at 0.98 Å, facing 1 O at 1.76 to 1.80 Å (O–H···O 158 to 163°)", "S": "4 O (2 at 1.46, 1 at 1.49 and 1 at 1.54 Å)", "O1": "1 H at 0.98 Å and 2 Sb at 2.05 and 2.16 Å (Sb–O–Sb 112°)", "O2": "2 H at 0.98 Å (107° apart) and 1 Sb at 2.29 Å", "O3 and O6": "1 S at 1.46 to 1.49 Å and 1 Sb at 2.73 to 2.75 Å (S–O–Sb 107 to 156°)", "O4": "1 S at 1.54 Å and 1 Sb at 2.09 Å (S–O–Sb 119°)", "O5": "1 S at 1.46 Å"}, "shortest_distances_of_other_pairs_Å": {"Sb–Sb": 3.49}, "lowest_mixture_of_other_formulas": [{"formula": "Sb2O2(SO4)", "space_group": "P2_12_12", "share_of_atoms": 0.409, "formation_energy_eV_per_atom": -1.475, "structure_is_by_analogy": true}, {"formula": "(H3O)HSO4", "space_group": "P2_1/c", "share_of_atoms": 0.303, "formation_energy_eV_per_atom": -1.214, "structure_is_from": "the Materials Project"}, {"formula": "(H5O2)2(SO4)", "space_group": "P-42_1c", "share_of_atoms": 0.288, "formation_energy_eV_per_atom": -1.153, "structure_is_from": "the Materials Project"}], "energy_above_that_mixture_meV_per_atom": -15}, "notes_on_the_results": {"notes": ["Through its 6 O, Sb shares an edge with 1 Sb, and corners with 3 S. Through its 4 O, S shares corners with 3 Sb.", "The strongest bonds, judged by their lengths, form separate Sb₂H₆S₂O₁₂ groups, and the shortest contact between those is H–O at 1.75 Å. Between atoms other than H it is O–O at 2.70 Å.", "The formation energy is relative to rhombohedral Sb, H₂ molecules, orthorhombic S₈ and O₂ molecules.", "The relaxed crystal is itself among the listed phases, one from the Materials Project, and the Materials Project or the COD lists a sample in its space group.", "No moments survive from a start with parallel spins.", "The band gap is direct, at the zone-boundary point k = (0.5, 0, 0). Here k is in the reciprocal axes of the conventional cell."]}, "run_times": {"relaxation_and_ground_state": ["The learned potential PET-MAD, first guess at the structure, which DFT may not use (44 atoms): 23 s on 4 vCPUs (AMD EPYC).", "r²SCAN+rVV10 single point, 2 runs (44 atoms): 10 s (18 k-points) and 16 s (20 k-points, spin-polarised) on 16 vCPUs (Intel Xeon).", "r²SCAN+rVV10 relaxation, 2 runs (44 atoms): 35 s (108 k-points, 2 steps) and 44 s (20 k-points, 12 steps) on 16 vCPUs (Intel Xeon).", "r²SCAN+rVV10 single point with band energies, 3 runs (44 atoms, 20 k-points): from 17 s (bands at 22 k-points) to 34 s (bands at 80 k-points) on 16 vCPUs (Intel Xeon), summing to 80 s.", "r²SCAN+rVV10+SOC single point with band energies (44 atoms, 18 k-points, bands at 12 k-points): 43 s on 16 vCPUs (Intel Xeon).", "Together these used 62 vCPU-minutes."]}}